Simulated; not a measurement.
{"material": "anatase TiO₂ with 1 Sr for Ti and 2 F for O in 8 formula units, in the lowest arrangement found, stress-free", "wanted": "its permittivity, soft modes and gap, as a capacitor's dielectric", "series": ["anatase TiO₂ with 1 Sr for Ti in 8 formula units, made neutral, in the lowest arrangement found, stress-free: what makes it neutral changes", "anatase TiO₂ with 1 M for Ti and 2 F for O in 8 formula units, in the lowest arrangement found, stress-free: M changes", "anatase TiO₂ with n times 1 Sr for Ti and 2 F for O, in the lowest arrangement found, stress-free: the share changes"], "method": "Plane-wave PAW DFT in VASP 6.6.1 (a patched build, r10), at 0 K and without spin, in a neutral periodic cell, Ti₇SrO₁₄F₂. It has a cutoff of 600 eV, mostly the GW potentials, a correction for Pulay stress, and 8 k-points, moved a quarter of a step off Γ. The learned potential PET-MAD relaxed all 30 distinct arrangements of the added and missing atoms. It then searched for distortions from 204 shaken starts, and PBEsol relaxed its lowest minimum. The arrangements had two searches, of which the second and longer favoured symmetric ones, and replaced the first only if PBEsol put it 3 meV per formula unit lower. Each functional relaxed the atoms and the lattice itself, and went on downhill wherever a vibration at Γ was unstable, alone or with a strain, whose stiffness was taken from the learned potential. So only distortions with this cell's period were tried. Force constants are by central differences: along all 69 directions in PBEsol, and along the soft and polar ones (14 in r²SCAN+rVV10 and 16 in the LDA) in the others, with PBEsol's between the rest. Optical permittivities and Born charges are by perturbation theory, which VASP doesn't have for meta-GGAs. So each permittivity that is labelled r²SCAN+rVV10 has that functional's structure and forces, but PBEsol's optical part and Born charges on that structure. For fields of 1 MV/cm, the atoms are relaxed at fixed strain under the field's forces on their zero-field Born charges, with the symmetry that the field leaves. Gaps are on a finer mesh through Γ. A hybrid's is for the r²SCAN+rVV10 structure, as PBEsol's gap there plus the hybrid's change from it on a coarse mesh. The dielectric-dependent hybrid is PBE0 with its share of exact exchange set to 1 over PBEsol's mean optical permittivity there.", "definitions": "Permittivities are relative and at fixed strain, for one domain with classical ions at 0 K, and have no part from moving walls, hopping defects or carriers. a, b and c are the conventional axes of the ideal anatase structure, as this cell deforms them. Where it shears them, values along a, b and c are along the three perpendicular directions that lie nearest to them. A mean is a third of the trace. A numerical range is for every force constant being 0.1 eV/Å² stiffer or softer, and a permittivity is given as over a value where a direction that carries a dipole is too flat to resolve. The permittivity between two fields is the change in electric displacement over the change in field, each applied to the relaxed cell. An axis's soft mode is the lowest transverse vibration that gives at least a tenth of the ions' permittivity along it, or else the one that gives most. Where several give about a tenth, a slight change in the forces can change which that is. A negative frequency is an imaginary one. A polar distortion is one that allows a polarisation which the ions on their ideal sites wouldn't, and may be only a dopant's off-centring. Shifts are from the nearest ideal sites, less the anions' mean shift. Their polarisation has no part from the electrons, and includes that of the atoms that move around a dopant or vacancy, which isn't ferroelectricity. Space groups hold within 0.012 Å, and coordinations are Hoppe's effective ones. A cell's framework is the bonds of the cations on Ti's sites, up to 1.3 times each one's mean length. The cell counts as its phase while it keeps most of the ideal framework's bonds, gains few others, and keeps roughly its shape, so it may be tilted, distorted, or rebuilt around a dopant.", "known_errors": ["Against measurements, where the first method is judged by marks that were set beforehand. In these checks alone, a cell with any polar distortion counts as having a 1/ε of 0, since none of the measured crystals is ferroelectric.", "1/ε of rutile, anatase, SnO₂ and GeO₂ at room temperature, in r²SCAN+rVV10, PBEsol and the LDA: 7 values are off by a mean 27%, 31% and 21%, or with signs −23%, −31% and −19% (mark 20%). That misses.", "1/ε of rutile, titanates and BaZrO₃ under 50 K, in r²SCAN+rVV10, PBEsol and the LDA: 6 values are off by a mean 32%, 49% and 31%, or with signs −27%, −49% and −2.7% (mark 20%). That misses.", "1/ε between undoped oxides or their axes, in r²SCAN+rVV10, PBEsol and the LDA: 20 changes are off by 23%, 24% and 26% of their mean size (mark 50%); the sign is right in 20, 20 and 20 of 20 (mark 80%). That passes. Scored again afterwards, with each polar cell's own permittivity: 20 changes are off by 24%, 26% and 26% of their mean size; the sign is right in 20, 19 and 20 of 20.", "1/ε with doping or alloying, in rutile, perovskites and MgO, where Al in rutile has only a sign, in r²SCAN+rVV10, PBEsol and the LDA: 7 changes are off by 132%, 122% and 136% of their mean size (mark 50%); the sign is right in 8, 5 and 7 of 10 (mark 80%). That misses. Scored again afterwards, with each polar cell's own permittivity: 7 changes are off by 62%, 72% and 63% of their mean size; the sign is right in 8, 6 and 7 of 10.", "SrTiO₃'s permittivity between ±1 MV/cm at room temperature, from a fit that is probably extrapolated, and which of two directions in rutile a field lowers more, in r²SCAN+rVV10, PBEsol and the LDA: 1 value is off by 39%, 54% and 17%, or with signs 39%, 54% and 17% (mark 30%); the sign is right in 1, 1 and 1 of 1 (mark 100%). That misses.", "Undoped oxides' soft modes at room temperature, in r²SCAN+rVV10, PBEsol and the LDA: 11 values are off by a mean 17%, 27% and 15%, or with signs −14%, −27% and −9% (mark 15%). That misses.", "Undoped oxides' lattice constants at room temperature, in r²SCAN+rVV10, PBEsol and the LDA: 12 values are off by a mean 0.2%, 0.3% and 1.2%, or with signs −0.2%, −0.3% and −1.2% (mark 0.5%). That passes.", "Undoped oxides' optical permittivity, which for the first method is PBEsol's on its structure, in r²SCAN+rVV10, PBEsol and the LDA: 7 values are off by a mean 15%, 16% and 15%, or with signs 15%, 16% and 15% (mark 10%). That misses.", "Undoped oxides' gaps, mostly optical ones, in HSE06, the dielectric-dependent hybrid, r²SCAN+rVV10, PBEsol and the LDA: 18 values are off by a mean 8%, 6%, 29%, 42% and 40%, or with signs −2.6%, 3.0%, −29%, −42% and −40% (mark 10%); 11 changes are off by 38%, 20%, 38%, 48% and 43% of their mean size (mark 50%); the sign is right in 10, 11, 10, 9 and 10 of 11 (mark 80%). That passes.", "A ferroelectric cell's permittivity is that of one frozen domain. So a dopant or strain that makes it more polar can lower it here, and yet raise it at room temperature, by bringing the Curie point nearer. No such permittivity has a check against measurements.", "A finer k-mesh moved a soft mode's force constant by up to 0.1 eV/Å² in rutile, anatase and SrTiO₃, which is about 3% of a permittivity of 100, and 30% of one of 1,000. Equivalent axes can differ by as much. Four cases were repeated whole on finer meshes, which moved their gaps by under 1%.", "In the first 63 repeats in Quantum ESPRESSO, with other potentials, PBEsol's 1/ε differed by a median 3%. Soft crystals differed more: KTaO₃'s permittivity was about 330 here and 2,500 there, and BaO's 109 and 75.", "A doped cell is one arrangement, and not an average over them. So the arrangement, and the cell's shape, can decide the sign of a change, and of a trend with the share.", "The learned potential slightly favours polar forms. Of the first 135 cells that were searched again from another seed, two ended lower, by 1 and 4 meV per formula unit. "], "static_permittivity_along_a_b_c": {"r²SCAN+rVV10": [45.5, 45.5, 21.7], "PBEsol": [48.6, 48.6, 22.9], "LDA": [39.8, 39.8, 20.9]}, "mean_static_permittivity": {"r²SCAN+rVV10": 37.6, "PBEsol": 40.0, "LDA": 33.5}, "optical_permittivity_along_a_b_c": {"PBEsol on the r²SCAN+rVV10 structure": [5.54, 5.54, 5.27], "PBEsol": [5.54, 5.54, 5.27], "LDA": [5.58, 5.58, 5.29]}, "along b (the most polarisable axis in PBEsol)": {"static_permittivity's_numerical_range": {"r²SCAN+rVV10": [43.2, 53.3], "PBEsol": [46.8, 51.7], "LDA": [38.3, 43.1]}, "permittivity_between_fields_of_±1_MV_per_cm": {"r²SCAN+rVV10": 45.2, "PBEsol": 47.5, "LDA": 39.0}, "polarisation_gained_in_each_field_uC_per_cm2": {"r²SCAN+rVV10": [3.91, 3.91], "PBEsol": [4.12, 4.12], "LDA": [3.36, 3.36]}, "energy_stored_in_each_field_J_per_cm3": {"r²SCAN+rVV10": [1.95, 1.95], "PBEsol": [2.03, 2.03], "LDA": [1.66, 1.66]}}, "soft_mode_along_a_b_c_per_cm": {"r²SCAN+rVV10": [49, 49, 259], "PBEsol": [185, 185, 250], "LDA": [192, 192, 256]}, "its_share_of_the_ions'_permittivity": {"r²SCAN+rVV10": [0.11, 0.11, 0.19], "PBEsol": [0.27, 0.27, 0.2], "LDA": [0.12, 0.12, 0.15]}, "the_cell's_lowest_and_highest_optical_vibration_per_cm": {"PBEsol": [60, 824]}, "gap_eV": {"r²SCAN+rVV10": 2.45, "PBEsol": 2.06, "LDA": 2.04, "HSE06": 3.63, "dielectric-dependent hybrid": 3.74}, "dielectric-dependent_hybrid's_share_of_exact_exchange": 0.183, "space_group": {"r²SCAN+rVV10": "P-42m", "PBEsol": "P-42m", "LDA": "P-42m"}, "a_b_c_A": {"r²SCAN+rVV10": [3.788, 3.788, 10.514], "PBEsol": [3.788, 3.788, 10.498], "LDA": [3.756, 3.756, 10.411]}, "angles_deg": {"r²SCAN+rVV10": [90.0, 90.0, 90.0], "PBEsol": [90.0, 90.0, 90.0], "LDA": [90.0, 90.0, 90.0]}, "volume_per_formula_unit_A3": {"r²SCAN+rVV10": 37.71, "PBEsol": 37.66, "LDA": 36.72}, "mean_polar_shift_of_Ti_along_a_b_c_A": {"r²SCAN+rVV10": [0.0, 0.0, 0.0], "PBEsol": [0.0, 0.0, 0.0], "LDA": [0.0, 0.0, 0.0]}, "what_explains_them_in_r²SCAN+rVV10": {"by_element": {"Ti": {"mean_bond_A": 1.922, "shortest_bond_A": 1.821, "coordination": 5.6, "largest_shift_A": 0.28, "mean_PBEsol_born_charge_along_a_b_c_e": [6.16, 6.16, 5.52]}, "Sr": {"mean_bond_A": 2.483, "shortest_bond_A": 2.476, "coordination": 6.0, "largest_shift_A": 0.0, "mean_PBEsol_born_charge_along_a_b_c_e": [2.41, 2.41, 2.93]}, "O": {"largest_shift_A": 0.67, "mean_PBEsol_born_charge_along_a_b_c_e": [-2.95, -2.95, -2.84]}, "F": {"largest_shift_A": 0.88, "mean_PBEsol_born_charge_along_a_b_c_e": [-2.15, -2.15, -0.91]}}, "framework's_bonds": {"ideal": 48, "lost": 2, "new": 0}, "valence_edge": {"over_the_mean_potential_at_the_oxygen_cores_eV": 122.45, "elements'_shares": {"O": 0.92, "F": 0.05}}, "conduction_edge": {"over_the_mean_potential_at_the_oxygen_cores_eV": 124.9, "elements'_shares": {"Ti": 0.98}}}, "changes": {"from": "anatase TiO₂, stress-free", "1000 over the mean static permittivity": {"r²SCAN+rVV10": 5.6, "PBEsol": 5.7, "LDA": 7.5, "methods_agree_on_the_sign": "yes"}, "the permittivity between fields of ±1 MV/cm along the most polarisable axis": {"r²SCAN+rVV10": -12.1, "PBEsol": -15.1, "LDA": -14.1, "methods_agree_on_the_sign": "yes"}, "the gap, in eV": {"r²SCAN+rVV10": -0.1, "PBEsol": -0.08, "LDA": -0.07, "HSE06": -0.06, "dielectric-dependent hybrid": 0.24, "methods_agree_on_the_sign": "no"}}, "r²SCAN+rVV10_structure": {"cell_A": [[3.788, 3.788, 0.0], [3.788, -3.788, 0.0], [0.0, 0.0, -10.514]], "fractional_positions": {"Ti": "0.0000 0.5000 0.5000; 0.5000 0.0000 0.5000; 0.2393 0.2393 0.2758; 0.2393 0.7607 0.7242; 0.7607 0.2393 0.7242; 0.7607 0.7607 0.2758; 0.5000 0.5000 0.0000", "Sr": "0.0000 0.0000 0.0000", "O": "0.0000 0.5000 0.3106; 0.0000 0.5000 0.6894; 0.0000 0.0000 0.7626; 0.5000 0.0000 0.3106; 0.2990 0.2990 0.0951; 0.2450 0.2450 0.4637; 0.5000 0.0000 0.6894; 0.0000 0.0000 0.2374; 0.2450 0.7550 0.5363; 0.2990 0.7010 0.9049; 0.7550 0.2450 0.5363; 0.7010 0.7010 0.0951; 0.7550 0.7550 0.4637; 0.7010 0.2990 0.9049", "F": "0.5000 0.5000 0.7081; 0.5000 0.5000 0.2919"}}, "run_times": ["a search with the learned potential PET-MAD (24 atoms): 199 s on 16 vCPUs (Intel Xeon).", "a search with the learned potential PET-MAD (24 atoms): 183 s on 32 vCPUs (Intel Xeon).", "PBEsol relaxation in VASP, 2 runs (24 atoms): 108 to 166 s each on 16 vCPUs (AMD EPYC, Intel Xeon).", "PBEsol forces on displaced atoms in VASP (24 atoms): 1,643 s on 16 vCPUs (AMD EPYC).", "r²SCAN+rVV10 relaxation in VASP (24 atoms): 779 s on 16 vCPUs (AMD EPYC).", "PBEsol permittivity and Born charges by perturbation theory in VASP, 2 runs (24 atoms): 701 to 763 s each on 16 vCPUs (AMD EPYC, Intel Xeon).", "r²SCAN+rVV10 forces on displaced atoms in VASP (24 atoms): 1,191 s on 16 vCPUs (AMD EPYC).", "r²SCAN+rVV10 relaxation under constant forces in VASP, 2 runs (24 atoms): 1,008 to 1,231 s each on 16 vCPUs (AMD EPYC).", "r²SCAN+rVV10 levels on a fine mesh in VASP (24 atoms): 574 s on 16 vCPUs (AMD EPYC).", "PBEsol relaxation under constant forces in VASP (24 atoms): 134 s on 16 vCPUs (Intel Xeon).", "PBEsol levels on a fine mesh in VASP, 2 runs (24 atoms): 351 to 374 s each on 16 vCPUs (AMD EPYC).", "LDA relaxation in VASP (24 atoms): 150 s on 16 vCPUs (Intel Xeon).", "LDA forces on displaced atoms in VASP, 2 runs (24 atoms): 78 to 416 s each on 16 vCPUs (AMD EPYC, Intel Xeon).", "LDA permittivity and Born charges by perturbation theory in VASP (24 atoms): 1,002 s on 16 vCPUs (Intel Xeon).", "LDA relaxation under constant forces in VASP (24 atoms): 174 s on 16 vCPUs (AMD EPYC).", "LDA levels on a fine mesh in VASP (24 atoms): 292 s on 16 vCPUs (AMD EPYC).", "HSE06 single point in VASP (24 atoms): 953 s on 32 vCPUs (AMD EPYC).", "dielectric-dependent hybrid single point in VASP (24 atoms): 722 s on 32 vCPUs (AMD EPYC)."]}